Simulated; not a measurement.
{"formula": "Ag2PdCr2O6", "space_group": "C2/m", "property": "electric field gradients and quadrupole couplings", "method": {"name": "r²SCAN+U (U = 1 eV on Cr)", "program": "dft", "known_error": "In our tests on 74 crystals, none a known magnet or with a U, 83 quadrupole couplings lay typically 10% from the measured ones, but small ones can be far off, and in four salts with nearly degenerate d orbitals Fe's Mössbauer splittings were mostly 1.6 to 3 times too large."}, "notes": ["The gradients are for atoms at rest. Vzz is the tensor's principal value of largest size. A coupling is the size of eQVzz/h, for the isotope's tabulated quadrupole moment Q (Stone, IAEA, INDC(NDS)-0833, 2021). A site's number counts its element's sites in the structure's order.", "The gradients are those of the magnetic state, whose order, uneven filling of the orbitals or slight distortion can give a site a gradient or an asymmetry that the structure's symmetry forbids. Where it makes a site's atoms differ, the largest is given. An NQR line leaves out the hyperfine field of that order, which would split it.", "The remaining notes are on the crystal's structure and ground state.", "In our tests on oxides, the gap in r²SCAN with a U missed measured ones by 0.5 eV on average, and was about as often too wide as too narrow.", "r²SCAN+U can choose the wrong magnetic order, or give one to a crystal that really has none."], "structure": {"cell": {"a": 5.185, "b": 8.944, "c": 6.387, "beta": 104.16}, "sites": [["Ag", "4g", 0, 0.1656, 0], ["Pd", "2c", 0, 0, 0.5], ["Cr", "4h", 0, 0.3384, 0.5], ["O", "4i", 0.3851, 0, 0.6625], ["O", "8j", 0.1191, 0.1685, 0.3366]], "relaxed_in": "r²SCAN+U (U = 1 eV on Cr)", "starting_structure": "a calculated one from the Alexandria database"}, "values": {"sites": {"Ag": {"Vzz_1e21_V_per_m2": -18.2, "asymmetry": 0.03}, "Pd": {"Vzz_1e21_V_per_m2": null}, "Cr": {"Vzz_1e21_V_per_m2": 2.12, "asymmetry": 0.47, "isotope": "53Cr", "quadrupole_coupling_size_MHz": 7.68, "highest_NQR_line_MHz": 3.98}, "O1": {"Vzz_1e21_V_per_m2": 8.94, "asymmetry": 0.32, "Vzz_axis": "towards a neighbouring Pd", "isotope": "17O", "quadrupole_coupling_size_MHz": 5.53, "highest_NQR_line_MHz": 1.63}, "O2": {"Vzz_1e21_V_per_m2": 7.41, "asymmetry": 0.47, "Vzz_axis": "towards a neighbouring Pd", "isotope": "17O", "quadrupole_coupling_size_MHz": 4.59, "highest_NQR_line_MHz": 1.32}}}, "ground_state": {"method": "r²SCAN+U", "program": "dft", "energy_above_hull_meV_per_atom": 43, "magnetic_order": "antiferromagnetic"}, "notes_on_the_results": {"notes": ["In 10²¹ V/m², Vzz comes out as −3.96 (asymmetry 0.12) at Pd. That isn't given as a value, since it's what is left of large parts that cancel, on which our codes have disagreed.", "By Löwdin's projections, O1's p orbital along the axis of Vzz holds 1.50 electrons, and the two across it 1.73 each on average; O2's p orbital along the axis of Vzz holds 1.55 electrons, and the two across it 1.73 each on average. These counts move charge from anions to cations, so they compare only between sites with like neighbours, and to about 0.03 electron. In our tests such counts followed large changes of a gradient, but not always those of about 10%."]}, "run_times": {"this_property": ["r²SCAN+U single point with electric field gradients (11 atoms, 252 k-points, spin-polarised): 26 s on 16 vCPUs (AMD EPYC).", "r²SCAN+U single point (11 atoms, 252 k-points, spin-polarised): 36 s on 16 vCPUs (AMD EPYC).", "Together these used 17 vCPU-minutes."]}}